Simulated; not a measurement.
{"formula": "YRu2RhC", "space_group": "P4/mmm", "property": "Mössbauer parameters", "of": {"nucleus": "99Ru"}, "method": {"name": "r²SCAN", "program": "dft", "known_error": "In our tests its isomer shifts missed 11 measured ones by 0.06 mm/s on average, of a range of 1.9."}, "notes": ["The parameters are for atoms at rest. Velocities are for the γ ray of 89.4 keV. The coupling is eQVzz, for the excited level's tabulated quadrupole moment Q of +231 mb (Stone, IAEA, INDC(NDS)-0833, 2021).", "The isomer shift is against Ru metal, from the density at the nucleus by a straight line that is fitted to the measured shifts of 11 sites. Four of those are complex ions, which we calculated in salts of our own choice. We haven't compared this nucleus's calculated couplings with measured ones."], "values": {"sites": {"Ru": {"isomer_shift_mm_per_s": -0.36, "quadrupole_coupling_mm_per_s": 0.42, "Vzz_1e21_V_per_m2": 5.48, "asymmetry": 0.25, "Vzz_axis": "along c"}}}, "structure": {"cell": {"a": 4.145, "c": 4.126}, "sites": [["Y", "1a", 0, 0, 0], ["Ru", "2e", 0, 0.5, 0.5], ["Rh", "1c", 0.5, 0.5, 0], ["C", "1d", 0.5, 0.5, 0.5]], "relaxed_in": "r²SCAN", "starting_structure": "a calculated one from the Alexandria database"}, "ground_state": {"method": "r²SCAN", "program": "dft", "energy_above_hull_meV_per_atom": 40, "magnetic_order": "none"}, "notes_on_the_results": {"notes": ["By Löwdin's projections, Ru's d orbitals hold 7.30 electrons, and dxy + dx²−y² − (dxz + dyz)/2 − dz² is −0.24, with z along the axis of Vzz. These counts move charge from anions to cations, so they compare only between sites with like neighbours, and to about 0.03 electron. A positive imbalance makes Vzz more positive, but uneven p orbitals, which aren't counted, often outweigh it."]}, "run_times": {"this_property": ["r²SCAN single point with electric field gradients, 2 runs (5 atoms): 13 s (2,592 k-points) and 21 s (5,488 k-points) on 4 vCPUs (AMD EPYC).", "r²SCAN single point (5 atoms, 1,152 k-points): 11 s on 4 vCPUs (AMD EPYC).", "Together these used 3.0 vCPU-minutes."]}}